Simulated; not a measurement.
{"series": "The slip by 1/2[1 0 -1] on (1 1 1) in L1₀ crystals", "what_changes": "the crystal", "about": "These values are gathered from the members' own records, and the series may have further members that aren't given here. A pair of members is compared in the methods that have both. The methods disagree on it if two put it in opposite orders, each by more than any stated margin, and it's otherwise too close to tell if one is within that margin. Signs are counted likewise. A percentage is null where the mean size is within the margin. Agreement between methods doesn't show that they're right.", "quantities": [{"quantity": "the highest energy on the straight path, in mJ/m²", "methods_and_checks": [{"for": ["TiAl", "CuAu"], "about": "r²SCAN relaxed a member in the DFT code, with plane waves and PAW, and any other functional is a single point on that structure, scaled to its own volume but for HSE06 and TASK. The energy of slip hasn't been checked against measurements."}, {"for": ["FeNi", "FePd", "FePt", "CoPt"], "about": "The energy of slip hasn't been checked against measurements."}], "members": [{"member": "TiAl", "note": "For 21 of the structures r²SCAN's search found a state with moments on most atoms of an element, of up to 0.9 μB, and up to 5.8 meV an atom lower. The host isn't a magnet, so that was taken as the functional's error, and the state without spin is given.", "r2SCAN": 1010.0, "PBEsol": 918.0, "RPBE": 859.0, "LDA": 944.0}, {"member": "FeNi"}, {"member": "FePd"}, {"member": "FePt"}, {"member": "CoPt"}, {"member": "CuAu", "r2SCAN": 263.0, "PBEsol": 302.0, "RPBE": 226.0, "LDA": 316.0}]}, {"quantity": "the highest energy on the path that relaxes sideways, in mJ/m²", "methods_and_checks": [{"for": ["TiAl", "CuAu"], "about": "r²SCAN relaxed a member in the DFT code, with plane waves and PAW, and any other functional is a single point on that structure, scaled to its own volume but for HSE06 and TASK. The energy of slip hasn't been checked against measurements."}, {"for": ["FeNi", "FePd", "FePt", "CoPt"], "about": "The energy of slip hasn't been checked against measurements."}], "members": [{"member": "TiAl", "note": "For 21 of the structures r²SCAN's search found a state with moments on most atoms of an element, of up to 0.9 μB, and up to 5.8 meV an atom lower. The host isn't a magnet, so that was taken as the functional's error, and the state without spin is given.", "r2SCAN": 829.0, "PBEsol": 742.0, "RPBE": 702.0, "LDA": 768.0}, {"member": "FeNi"}, {"member": "FePd"}, {"member": "FePt"}, {"member": "CoPt"}, {"member": "CuAu", "r2SCAN": 204.0, "PBEsol": 223.0, "RPBE": 171.0, "LDA": 235.0}]}]}